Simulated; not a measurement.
{"formula": "Bi3(TeO6)(BO3)", "space_group": "P6_3", "property": "the gap in a hybrid whose exact exchange follows the crystal's screening at every distance", "method": {"name": "a range-separated dielectric-dependent hybrid, starting from the crystal as relaxed in r²SCAN", "program": "dft", "run_in": "DD-RSH-CAM with spin–orbit coupling", "in_general": "DD-RSH-CAM (Chen et al., 2018, Phys. Rev. Materials 2, 073803) has full exact exchange at short range, and at long range a share 1/ε∞, by r²SCAN. Elements beyond Ni bring spin–orbit coupling, except beside some lanthanides. Zero-point motion is omitted. On 37 semiconductors without O or Cu, at measured cells, its mean error was 0.16 eV, and plain HSE06's 0.22. Many oxides' gaps are 0.5 to 1 eV too wide. The DFT code gives the permittivity, the screening and the levels. Our own scripts fit the range, and find the band edges, taking levels between the k-mesh's points from a like hybrid of shorter range."}, "notes": ["The DFT code calculated the crystal as relaxed in r²SCAN, with no atom moved, and made its orbitals self-consistent in the dielectric-dependent hybrid DD-RSH-CAM. Here its share of exact exchange falls from 100% at short range to 21.1% at long range, and the rest is PBE's. The share is half way down when two electrons are 0.36 Å apart."], "values": {"band_gap_by_DD-RSH-CAM_in_eV": 4.43, "excess_of_the_least_direct_gap_over_the_band_gap_by_DD-RSH-CAM_in_eV": 0.09, "electronic_permittivity_by_r²SCAN": 4.75, "inverse_range_of_the_screening_in_Å⁻¹": 1.33}, "structure": {"cell": {"a": 8.798, "c": 5.87}, "sites": [["Bi", "6c", 0.0491, 0.3466, 0], ["B", "2a", 0, 0, 0.1851], ["Te", "2b", "1/3", "2/3", 0.5275], ["O", "6c", 0.079, 0.1799, 0.6798], ["O", "6c", 0.1249, 0.5842, 0.7161], ["O", "6c", 0.2141, 0.7538, 0.3395]], "relaxed_in": "r²SCAN", "starting_structure": "a measured one from the Crystallography Open Database"}, "notes_on_the_results": {"notes": ["The share at long range is the inverse of the electronic permittivity, which by perturbation theory in r²SCAN is 4.75, the mean of the principal values 4.74, 4.74 and 4.75.", "The inverse range, μ = 1.33 Å⁻¹, is fitted to the screening, as calculated at 1612 wavevectors in the random-phase approximation on r²SCAN's bands.", "Band gap in DD-RSH-CAM, with spin–orbit coupling: 4.43 eV, indirect, from a point near k = (0, 0, 0.16) to Γ. At their nearest, the two edges' k-points lie 0.17 Å⁻¹ apart. The least direct gap is 4.52 eV, at a point near k = (0, 0, 0.1). Without the coupling the band gap is 4.84 eV. The change that the coupling makes was found on a coarser k-mesh. Here k is in the reciprocal axes of the conventional cell."]}, "run_times": {"this_calculation": ["r²SCAN DFPT permittivity and Born charges with their ground state (28 atoms, 36 k-points, further k-points of its own for the field's response): 35 s on 16 vCPUs (AMD EPYC).", "RPA@r²SCAN dielectric matrix at one q-point with its ground state (28 atoms, 2 k-points, 1,642 empty bands, 150 eV screening cutoff): 49 s on 16 vCPUs (AMD EPYC).", "DD-RSH-CAM single point, 2 runs (28 atoms): 34 s (12 k-points) and 94 s (36 k-points) on 16 vCPUs (AMD EPYC).", "DD-RSH-CAM's screened stand-in single point with band energies, 2 runs (28 atoms): 3.0 min (12 k-points, bands at 8 k-points) and 4.0 min (36 k-points, bands at 6 k-points) on 16 vCPUs (Intel Xeon).", "DD-RSH-CAM+SOC single point (28 atoms, 12 k-points): 6.6 min on 16 vCPUs (AMD EPYC).", "DD-RSH-CAM's screened stand-in+SOC single point with band energies (28 atoms, 12 k-points, bands at 3 k-points): 4.0 min on 32 vCPUs (AMD EPYC).", "Together these used 6.7 vCPU-hours."]}}